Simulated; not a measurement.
{"formula": "Na2LiCaCl5", "space_group": "Cmc2_1", "property": "band gap", "method": {"name": "HSE06, without phonons or spin–orbit coupling, but for the values that name the coupling", "program": "dft"}, "caution": "The crystal's structure or ground state is in some doubt; see the notes after the results.", "structure": {"cell": {"a": 3.946, "b": 16.55, "c": 12.736}, "sites": [["Na", "4a", 0, 0.0816, 0], ["Na", "4a", 0, 0.1242, 0.3297], ["Li", "4a", 0, 0.4468, 0.2268], ["Ca", "4a", 0, 0.2154, 0.6221], ["Cl", "4a", 0, 0.0534, 0.6284], ["Cl", "4a", 0, 0.2993, 0.267], ["Cl", "4a", 0, 0.2761, 0.9755], ["Cl", "4a", 0, 0.3746, 0.6542], ["Cl", "4a", 0, 0.4958, 0.8897]], "relaxed_in": "r²SCAN+rVV10", "starting_structure": "a calculated one from the Alexandria database"}, "values": {"band_gap_eV": 6.44, "gap_type": "direct", "valence_top_at": "Γ", "conduction_bottom_at": "Γ", "least_direct_gap_eV": 6.44, "band_gap_with_spin_orbit_eV": 6.43}, "ground_state": {"method": "r²SCAN+rVV10", "program": "dft", "energy_above_hull_meV_per_atom": 49, "band_gap_eV": 5.73, "magnetic_order": "none"}, "notes_on_the_results": {"notes": ["The gap with spin–orbit coupling is HSE06's, less the 0.01 eV that the coupling takes from the gap in r²SCAN on this structure.", "The remaining notes are on the crystal's structure and ground state.", "The crystal's relaxation moved far from the starting structure."], "on_the_method": {"known_error": "In our tests on 19 halides to which it gave over 6 eV, HSE06 was 2 eV narrower than the measured gap on average."}}, "run_times": {"this_property": ["HSE06 single point with band energies (18 atoms, 20 k-points, bands at 4 k-points): 28 s on 16 vCPUs (Intel Xeon).", "r²SCAN single point, 2 runs (18 atoms): 18 s (24 k-points) and 37 s (120 k-points) on 4 vCPUs (Intel Xeon).", "r²SCAN single point with band energies (18 atoms, 24 k-points, bands at 48 k-points): 40 s on 16 vCPUs (Intel Xeon).", "r²SCAN single point with band energies (18 atoms, 24 k-points, bands at 4 k-points): 18 s on 4 vCPUs (Intel Xeon).", "r²SCAN+SOC single point with band energies (18 atoms, 24 k-points, with a search for the band edges over many further k-points): 78 s on 16 vCPUs (Intel Xeon).", "Together these used 44 vCPU-minutes.", "Of these, the runs added for a study of the band edges with spin–orbit coupling (methods run: r²SCAN, r²SCAN+SOC) used 36 vCPU-minutes.", "A calculation may also rest on runs that weren't added for it."]}}